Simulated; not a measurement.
{"formula": "SrRu4As12", "space_group": "Im-3", "property": "Bader charges", "method": {"name": "r²SCAN, with Bader's analysis of the density", "program": "our DFT code", "known_error": "In our tests on over 100 crystals, our DFT code's and VASP's mean charges of an element differed by 0.01 e in the median, and by about 0.3 e at most, in perchlorates, where our DFT code's match a calculation with all the electrons."}, "notes": ["A Bader charge is not an oxidation state: in a salt it's usually smaller, and in an alloy it also counts how the atoms share the space.", "Our own script averages the atoms' charges, and gives any maximum of the density on a bond between two like atoms of a non-metal or metalloid to those atoms.", "Electrons between the atoms, as in an electride, count as an atom's unless the density has a maximum there."], "structure": {"cell": {"a": 8.555}, "sites": [["Sr", "2a", 0, 0, 0], ["Ru", "8c", 0.25, 0.25, 0.25], ["As", "24g", 0, 0.1502, 0.3522]], "relaxed_in": "r²SCAN", "starting_structure": "a calculated one from the Alexandria database"}, "values": {"mean_charges_e": {"Sr": 1.45, "Ru": -0.07, "As": -0.1}, "mean_basin_volumes_Å3": {"Sr": 17.6, "Ru": 16.9, "As": 19.0}}, "ground_state": {"method": "r²SCAN", "program": "our DFT code", "energy_above_hull_meV_per_atom": 11, "magnetic_order": "none"}, "run_times": {"this_property": ["Our DFT code, r²SCAN single point with Bader charges (17 atoms, 256 k-points): 50 s on 4 vCPUs (Intel Xeon)."]}}